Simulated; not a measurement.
{"material": "amorphous SiO₂/largely crystalline HfO₂ with an oxide layer of 50% Gd and 50% Ti", "family": "dipole layers between amorphous silica and largely crystalline hafnia", "design": {"dopant": "Gd", "codopant": "Ti", "share": 50}, "added_cations_1e14_per_cm2": {"Gd": 3.63, "Ti": 3.63}, "method": "Learned potentials made this structure. NEP89 quenched the two films, and PET-MAD relaxed them, and then, with every mass set to 25 u, melted the middle of the stack at 5000 K, held it at 3200 K for 4.5 ps, cooled it to 1400 K in 9 ps and then to 100 K, and relaxed it. r²SCAN in VASP at 420 eV (PAW, Γ point, dipole correction) then relaxed it for up to 12 steps, towards 0.12 eV/Å. Atoms tagged 0 stayed where the potentials put them, and those tagged 2 moved as one body. A threshold shift is the vacuum step of a blank, which is the same stack with a layer of HfO₂, less this stack's. The learned potential is poor for open 4f shells, so it melted Y in place of Gd, and only the DFT relaxation tells the two apart. There Gd is trivalent, with its 4f electrons held in the core, so their levels are left out of the gap. Our DFT code has no PAW file of Eu, Gd or Yb with 4f in the core, so VASP calculated these cells. The undoped ones are our DFT code's.", "check_against_measurements": "This method missed its check: for six elements, differences between mean shifts were 0.32 V off, where 0.25 was allowed and predicting no change gives 0.44. That supports a large change's direction, and not its size. The other quantities are unchecked. Measured with Gd alone, in other stacks: about −0.35 V from a cap of unknown dose, though +0.11 V without the gate's silicon overlayer (Caraveo-Frescas et al., Applied Physics Letters, 2012). Measured with Ti alone, in other stacks: about +0.25 V for 1 nm of its oxide (Maeng et al., Applied Physics Letters 96, 082905, 2010).", "limits": "There is no silicon channel, gate metal or fixed charge, and the layer was put at the interface by hand. The potentials have no explicit long-range electrostatics. PET-MAD's energies favour large dipoles more than r²SCAN's do, so it probably exaggerates differences between layers. The slab's free faces can set its gap. The melt's height is fixed by an assumed volume for each oxide, which the added thickness mostly repeats.", "note": "This is one small glass. Its step scatters from glass to glass by 0.6 to 1.2 V, depending on the layer, so only the mean of many is a prediction. A state's shares are of its weight inside VASP's PAW spheres, and another division would give other shares.", "zero_of_the_shifts": "The blank only adds HfO₂ to HfO₂, which should shift nothing, yet its vacuum step lies 0.26 ± 0.05 V from that of the stack with no layer, for an unknown cause. So the zero of these shifts is unsure by about that much, and those from the blank were mostly more negative than the measured ones.", "threshold_shift_of_all_cells_V": {"mean": -0.309, "standard_error": 0.072, "cells": 126, "mean_from_the_stack_with_no_layer": -0.04}, "r2SCAN": {"vacuum_step_hafnia_less_silica_eV": -0.571, "slab_gap_eV": 3.55, "highest_filled_state_shares": {"Si": 0.0, "O": 0.93, "Hf": 0.07, "Ti": 0.0, "Gd": 0.0}, "lowest_empty_state_shares": {"Si": 0.0, "O": 0.08, "Hf": 0.03, "Ti": 0.88, "Gd": 0.01}, "threshold_shift_V": -0.677, "largest_force_left_eV_per_angstrom": 0.098, "dopants": {"Gd": {"effective_coordination_number": 5.63, "oxygen_bond_angstrom": 2.299, "share_of_its_oxygens_on_Si": 0.33, "share_of_its_oxygens_on_Hf": 0.56}, "Ti": {"effective_coordination_number": 4.46, "oxygen_bond_angstrom": 1.888, "share_of_its_oxygens_on_Si": 0.22, "share_of_its_oxygens_on_Hf": 0.67}}, "Si_O_Si_bridges": 44, "oxygens_on_one_Si": 8, "O_O_bonds": 0}, "structure_from_the_learned_potentials": {"cell_angstrom": [10.5, 10.5, 29.0], "elements": "Si O O O O O O Si O Si O O Si O Si Si O O O O O O O Si O Si Si Si O Si O O Si O Si O O O Si Si O O O O O O Si Si O O O O O O Si Si O O O O O Si Si O O O O Si O Si O Si Hf O O Hf O O Hf Hf Hf O O Hf O O Hf O O O O O O Hf Hf O O Hf O O O O O O O O Hf O O Hf O O Hf Hf O O Hf O O O O O O Hf O Hf O O O Hf O O O Hf Hf Hf Hf O O O O O Hf Hf O Ti O O Gd Ti O O O O O Gd O Gd O O Ti Ti O O Gd O", "tags": "1110101010101110100110010101011000111110100101100001110011010011010000012111122211122211212122121112111211122212212212112221211112122121212122221111111111111111111111", "positions_angstrom": [[9.468, 2.13, 12.44], [2.665, 1.86, 12.424], [2.032, 9.88, 11.83], [4.388, 4.452, 6.076], [10.375, 8.032, 15.726], [7.135, 4.186, 6.009], [10.017, 3.503, 11.685], [8.097, 5.47, 6.385], [8.1, 1.782, 11.672], [2.338, 1.19, 5.821], [6.528, 1.079, 9.803], [5.652, 2.505, 7.454], [5.848, 6.295, 9.105], [7.347, 6.441, 9.797], [1.547, 8.523, 11.126], [0.326, 8.301, 8.446], [2.526, 4.606, 16.132], [5.387, 7.601, 8.054], [7.51, 8.94, 6.988], [7.826, 7.914, 12.082], [2.665, 7.412, 11.348], [2.685, 3.723, 7.789], [7.8, 0.941, 7.578], [0.482, 3.942, 10.402], [9.202, 10.196, 5.432], [7.422, 0.474, 11.026], [0.176, 9.542, 5.764], [5.43, 3.446, 13.204], [9.549, 5.746, 5.684], [3.152, 2.901, 11.258], [9.436, 7.746, 9.171], [5.148, 8.707, 5.792], [6.307, 1.23, 8.226], [0.181, 9.492, 7.378], [1.633, 0.631, 12.768], [3.804, 5.816, 12.954], [8.722, 9.982, 10.821], [4.766, 6.236, 10.318], [8.886, 6.199, 9.24], [5.132, 10.328, 6.049], [0.14, 1.055, 12.31], [1.743, 5.409, 5.849], [5.978, 4.854, 8.29], [2.003, 4.087, 11.053], [0.517, 6.892, 7.656], [3.239, 2.09, 9.808], [4.123, 6.807, 11.725], [0.481, 6.482, 6.082], [0.49, 7.967, 5.296], [2.345, 2.781, 5.363], [3.814, 0.568, 5.503], [6.746, 8.896, 14.29], [1.417, 8.741, 9.518], [10.084, 5.286, 9.996], [2.765, 4.144, 6.218], [6.256, 7.944, 6.724], [5.904, 1.99, 13.797], [5.153, 7.918, 12.288], [8.501, 5.274, 7.96], [6.416, 10.156, 11.983], [6.557, 0.323, 5.386], [7.849, 10.387, 6.317], [6.491, 8.686, 12.698], [9.289, 9.452, 13.491], [1.267, 0.123, 5.191], [0.776, 2.819, 9.241], [5.297, 0.058, 7.674], [2.272, 2.344, 8.534], [1.971, 1.234, 7.404], [5.749, 4.013, 6.9], [7.004, 6.656, 6.105], [9.148, 8.879, 11.973], [9.943, 2.27, 23.373], [4.203, 9.66, 14.82], [1.55, 5.986, 18.064], [0.344, 5.775, 19.691], [9.74, 3.967, 19.517], [3.545, 4.019, 23.8], [2.102, 7.518, 22.278], [4.693, 5.767, 23.366], [2.725, 4.074, 18.054], [8.093, 6.551, 14.494], [1.822, 7.505, 20.188], [9.941, 5.769, 23.382], [5.943, 5.768, 21.781], [5.985, 0.517, 23.748], [0.422, 2.298, 19.758], [1.801, 4.121, 20.075], [8.793, 7.52, 23.809], [9.418, 9.21, 18.203], [8.796, 0.526, 23.808], [1.789, 0.58, 20.042], [8.794, 4.018, 23.804], [4.691, 9.265, 23.372], [8.187, 0.339, 18.35], [0.692, 9.263, 21.797], [6.678, 4.434, 13.158], [8.127, 4.199, 18.211], [9.054, 2.618, 13.909], [0.736, 4.021, 23.746], [4.59, 7.64, 19.899], [4.258, 3.712, 14.371], [9.806, 7.481, 19.892], [3.22, 9.266, 21.984], [4.213, 8.366, 17.163], [4.231, 0.016, 19.299], [0.714, 6.17, 16.036], [8.472, 2.271, 21.984], [0.736, 0.519, 23.747], [7.358, 7.52, 22.275], [4.073, 5.506, 18.648], [3.544, 7.517, 23.799], [9.943, 9.269, 23.384], [3.117, 7.436, 18.55], [8.471, 9.272, 21.997], [3.217, 5.768, 21.983], [8.285, 7.556, 18.41], [0.699, 2.268, 21.791], [6.76, 9.311, 18.103], [6.847, 5.923, 17.96], [0.691, 5.772, 21.795], [3.223, 2.266, 21.99], [5.985, 4.024, 23.747], [5.675, 9.397, 19.776], [3.545, 0.516, 23.803], [0.478, 9.259, 19.593], [5.812, 0.764, 16.233], [7.17, 0.334, 20.106], [4.041, 2.634, 18.283], [7.359, 0.521, 22.28], [10.485, 5.078, 14.706], [8.47, 5.771, 21.994], [5.984, 7.514, 23.742], [5.754, 5.866, 19.696], [7.356, 4.021, 22.275], [5.705, 9.287, 16.073], [4.691, 2.268, 23.379], [7.589, 4.257, 16.102], [5.945, 2.274, 21.796], [2.944, 0.579, 16.774], [0.735, 7.52, 23.756], [5.946, 9.264, 21.79], [2.107, 4.017, 22.274], [2.108, 0.517, 22.276], [8.195, 2.237, 17.674], [3.658, 5.52, 14.786], [9.797, 0.667, 19.575], [7.035, 4.259, 19.929], [7.506, 1.961, 15.411], [8.752, 8.79, 15.15], [7.538, 7.802, 16.447], [1.457, 2.414, 18.096], [9.448, 5.868, 17.834], [2.38, 6.971, 15.23], [1.687, 8.892, 18.039], [4.006, 1.347, 14.945], [8.4, 10.376, 16.028], [8.805, 4.86, 13.406], [1.838, 0.372, 14.321], [0.054, 8.115, 11.661], [6.998, 6.026, 15.806], [3.057, 1.11, 18.453], [4.617, 3.354, 11.746], [5.211, 6.173, 15.436], [2.26, 9.192, 15.781], [7.114, 7.475, 20.093]]}, "structure_after_r2SCAN": {"cell_angstrom": [10.5, 10.5, 29.0], "elements": "Si O O O O O O Si O Si O O Si O Si Si O O O O O O O Si O Si Si Si O Si O O Si O Si O O O Si Si O O O O O O Si Si O O O O O O Si Si O O O O O Si Si O O O O Si O Si O Si Hf O O Hf O O Hf Hf Hf O O Hf O O Hf O O O O O O Hf Hf O O Hf O O O O O O O O Hf O O Hf O O Hf Hf O O Hf O O O O O O Hf O Hf O O O Hf O O O Hf Hf Hf Hf O O O O O Hf Hf O Ti O O Gd Ti O O O O O Gd O Gd O O Ti Ti O O Gd O", "tags": "1110101010101110100110010101011000111110100101100001110011010011010000012111122211122211212122121112111211122212212212112221211112122121212122221111111111111111111111", "positions_angstrom": [[9.447, 2.25, 12.409], [2.669, 1.958, 12.395], [1.996, 9.998, 11.77], [4.388, 4.452, 6.076], [10.318, 8.174, 15.687], [7.135, 4.186, 6.009], [9.996, 3.58, 11.6], [8.097, 5.47, 6.385], [8.087, 1.836, 11.662], [2.338, 1.19, 5.821], [6.525, 1.135, 9.796], [5.652, 2.505, 7.454], [5.841, 6.298, 9.105], [7.344, 6.439, 9.795], [1.547, 8.609, 11.11], [0.326, 8.301, 8.446], [2.471, 4.776, 16.097], [5.387, 7.601, 8.054], [7.51, 8.94, 6.988], [7.84, 7.968, 12.065], [2.682, 7.525, 11.328], [2.685, 3.723, 7.789], [7.8, 0.941, 7.578], [0.485, 3.988, 10.348], [9.202, 10.196, 5.432], [7.428, 0.53, 11.004], [0.176, 9.542, 5.764], [5.401, 3.591, 13.164], [9.549, 5.746, 5.684], [3.159, 2.985, 11.219], [9.42, 7.771, 9.151], [5.148, 8.707, 5.792], [6.307, 1.23, 8.226], [0.181, 9.492, 7.378], [1.603, 0.748, 12.713], [3.748, 5.882, 12.903], [8.724, 10.037, 10.772], [4.746, 6.262, 10.301], [8.881, 6.221, 9.225], [5.132, 10.328, 6.049], [0.121, 1.18, 12.254], [1.743, 5.409, 5.849], [5.978, 4.854, 8.29], [2.003, 4.154, 10.99], [0.517, 6.892, 7.656], [3.254, 2.122, 9.799], [4.116, 6.869, 11.695], [0.481, 6.482, 6.082], [0.49, 7.967, 5.296], [2.345, 2.781, 5.363], [3.814, 0.568, 5.503], [6.707, 9.012, 14.256], [1.415, 8.767, 9.5], [10.109, 5.344, 9.947], [2.765, 4.144, 6.218], [6.256, 7.944, 6.724], [5.866, 2.123, 13.712], [5.173, 7.948, 12.26], [8.501, 5.274, 7.96], [6.415, 10.194, 11.931], [6.557, 0.323, 5.386], [7.849, 10.387, 6.317], [6.491, 8.742, 12.671], [9.254, 9.588, 13.438], [1.267, 0.123, 5.191], [0.776, 2.825, 9.222], [5.297, 0.058, 7.674], [2.272, 2.344, 8.534], [1.971, 1.234, 7.404], [5.749, 4.013, 6.9], [7.004, 6.656, 6.105], [9.145, 8.96, 11.947], [9.806, 2.555, 23.288], [4.153, 9.805, 14.753], [1.467, 6.216, 17.988], [0.245, 6.014, 19.614], [9.644, 4.204, 19.456], [3.408, 4.304, 23.714], [1.965, 7.803, 22.192], [4.556, 6.052, 23.28], [2.66, 4.307, 18.032], [8.053, 6.707, 14.467], [1.708, 7.758, 20.118], [9.804, 6.054, 23.296], [5.806, 6.053, 21.695], [5.848, 0.802, 23.662], [0.317, 2.537, 19.68], [1.692, 4.388, 20.004], [8.656, 7.806, 23.723], [9.319, 9.443, 18.146], [8.659, 0.811, 23.722], [1.674, 0.849, 19.972], [8.657, 4.303, 23.718], [4.554, 9.55, 23.286], [8.085, 0.569, 18.292], [0.555, 9.548, 21.711], [6.651, 4.579, 13.128], [8.025, 4.418, 18.191], [9.038, 2.808, 13.849], [0.599, 4.306, 23.66], [4.496, 7.895, 19.826], [4.255, 3.866, 14.354], [9.71, 7.717, 19.81], [3.083, 9.551, 21.898], [4.111, 8.546, 17.092], [4.11, 0.201, 19.215], [0.652, 6.324, 15.97], [8.335, 2.556, 21.898], [0.599, 0.804, 23.661], [7.221, 7.805, 22.189], [3.983, 5.748, 18.618], [3.407, 7.802, 23.713], [9.806, 9.554, 23.298], [3.018, 7.67, 18.517], [8.334, 9.557, 21.911], [3.08, 6.053, 21.897], [8.205, 7.788, 18.36], [0.562, 2.553, 21.705], [6.678, 9.52, 18.025], [6.767, 6.17, 17.914], [0.554, 6.057, 21.709], [3.086, 2.552, 21.904], [5.848, 4.309, 23.661], [5.589, 9.636, 19.694], [3.408, 0.801, 23.717], [0.368, 9.506, 19.518], [5.744, 0.907, 16.169], [7.055, 0.582, 20.017], [3.964, 2.864, 18.232], [7.222, 0.806, 22.194], [10.417, 5.222, 14.661], [8.333, 6.056, 21.908], [5.847, 7.799, 23.657], [5.663, 6.143, 19.632], [7.219, 4.306, 22.189], [5.626, 9.439, 16.014], [4.554, 2.553, 23.293], [7.479, 4.453, 16.101], [5.808, 2.559, 21.71], [2.847, 0.786, 16.714], [0.598, 7.805, 23.67], [5.808, 9.549, 21.704], [1.97, 4.302, 22.188], [1.971, 0.802, 22.19], [8.103, 2.467, 17.65], [3.593, 5.666, 14.75], [9.701, 0.915, 19.481], [6.933, 4.534, 19.888], [7.458, 2.166, 15.349], [8.702, 8.968, 15.129], [7.495, 8.007, 16.394], [1.372, 2.686, 18.033], [9.353, 6.086, 17.79], [2.296, 7.107, 15.116], [1.59, 9.125, 17.997], [3.928, 1.518, 14.885], [8.362, 10.584, 15.96], [8.785, 5.091, 13.258], [1.768, 0.501, 14.267], [0.057, 8.191, 11.655], [6.933, 6.212, 15.773], [2.956, 1.34, 18.39], [4.602, 3.493, 11.703], [5.138, 6.39, 15.38], [2.181, 9.339, 15.732], [7.011, 7.751, 20.025]]}, "run_times": ["melt and quench of 2 cells with the learned potential PET-MAD, 64 runs (166 atoms): 3,699 to 5,642 s each on 4 vCPUs (AMD EPYC).", "r²SCAN relaxation in VASP, 128 runs (166 atoms): 1,316 to 18,866 s each on 16 vCPUs (AMD EPYC, Intel Xeon).", "HSE06 single point in VASP, 4 runs (166 atoms): 1,279 to 2,992 s each on 16 vCPUs (AMD EPYC, Intel Xeon)."]}